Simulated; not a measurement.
{"material": "amorphous Ga₀.₈Hf₀.₂O₁.₆ on Ge", "family": "amorphous insulators on silicon, germanium and other cubic channels", "design": {"channel": "Ge", "host": "Ga", "guest": "Hf", "share": 0.2, "nitrogen": 0}, "what": "one periodic stack of amorphous Ga₀.₈Hf₀.₂O₁.₆ and Ge(001), with two interfaces", "formula": "Ga44Hf11Ge88O104", "method": "A stack is periodic, with two abrupt interfaces on Ge(001), and has no native oxide, interlayer, hydrogen or fixed charge. The insulator has just enough extra anions to take the electrons of the faces' cut bonds. The insulator was melted and quenched between the faces by the learned potential PET-MAD, with every mass set to 25 u, under restraints that keep the channel whole, its back bonds free of anions, the anions apart and the film unpolarised. Then r²SCAN relaxed it for up to about eight steps at one k-point, with the channel's inner planes held, and lined up the two sides by the potentials at their atoms. The insulator's edges are medians over 6 cells of the glass alone, which PET-MAD quenched and r²SCAN relaxed. They are from PBE0 with 1/ε∞ of exact exchange, in one snapshot of PET-MAD's zero-point and 300 K vibrations. The channel's edges are HSE06's at r²SCAN's lattice, with the valence edge raised as spin–orbit coupling raises r²SCAN's. The code is our DFT code, but for the channel's lattice and spin–orbit shift and the glass's ε∞, which are VASP's.", "check_against_measurements": {"summary": "This method failed its check, against internal photoemission from one group on 12 channels and photoemission from seven groups on silicon. Between channels, a change in the insulator's conduction edge over the channel's valence edge was 0.68 eV off (root mean square), where 0.5 was allowed and predicting no change gives 0.70. A change of insulator was 0.69 eV off for electrons, against 0.64, and 0.87 for holes, against 0.92. Without silica, both were about twice as far off as predicting no change. Against internal photoemission, the conduction edges of insulators other than silica lay 0.5 eV too low on silicon, on average, and 0.5 eV too high on germanium. Barriers for holes were 0.7 eV too high on average, and Al₂O₃'s and HfO₂'s on silicon 0.9 to 2.3 eV too high. Nine of the alloy channels weren't compared, SiGe among them. The channel's gap, which the barrier for electrons subtracts, is unchecked, as are the density, the permittivity and the bonds.", "properties": {}}, "caveats": ["The potential feels no long-range field, and it sets where the ions near the interface end up, and so the interface's dipole. Melting eight pairs again in r²SCAN moved their mean barriers by up to 0.7 eV, and the standard errors leave that out.", "A stack has a gap if r²SCAN gives it over 0.3 eV at its one k-point. The others are averaged in, and the mean is unsound if they are the majority.", "By our own rule, a cell is partly crystallised if its cations' strongest Bragg peak is over half a perfect crystal's. Glassy ones have 0.15 to 0.4 of it, and some lie between.", "The hybrid's gaps of these glasses can miss those of real films by about 2 eV either way. Silica's is 9.9 eV against a measured 8.9 (Afanas'ev and Stesmans, 2000)."], "this_stack": {"electron_barrier_ev": 1.085, "hole_barrier_ev": 3.374, "r2scan_gap_at_one_k_point_ev": 0.739}, "mean_of_all_stacks": {"electron_barrier_ev": 0.815, "hole_barrier_ev": 3.643, "percent_with_a_gap": 90.0}, "partly_crystallised": false, "strongest_bragg_peak_of_the_cations": 0.256, "mean_atom_of_the_channel_faces": {"bonds_to_insulator_anions": 2.062, "bonds_to_insulator_cations": 0.062, "bonds_along_the_face": 0.0, "share_with_under_four_bonds": 0.0}, "largest_force_left_ev_angstrom": 0.122, "quench_ps": 15.0, "structure_from_learned_potential": {"lattice_angstrom": [[11.361, 0.0, 0.0], [0.0, 11.361, 0.0], [0.0, 0.0, 32.167]], "sites_fractional": [["Ge", 0.0188, 0.0176, 0.4429], ["Ge", 0.2313, 0.2197, 0.4421], ["Ge", 0.0058, 0.4779, 0.4412], ["Ge", 0.2434, 0.7711, 0.4503], ["Ge", 0.4949, 0.9522, 0.4439], ["Ge", 0.7749, 0.2606, 0.439], ["Ge", 0.5107, 0.5191, 0.4425], ["Ge", 0.7274, 0.7234, 0.4407], ["Ge", 0.1353, 0.3641, 0.3954], ["Ge", 0.3798, 0.1072, 0.4026], ["Ge", 0.1263, 0.8789, 0.3979], ["Ge", 0.3673, 0.636, 0.4006], ["Ge", 0.6197, 0.3717, 0.4003], ["Ge", 0.8798, 0.1183, 0.3963], ["Ge", 0.6226, 0.8584, 0.3935], ["Ge", 0.8837, 0.6231, 0.4009], ["Ge", 0.9994, 0.2485, 0.3525], ["Ge", 0.2529, 0.9989, 0.354], ["Ge", 0.0015, 0.7508, 0.3551], ["Ge", 0.2541, 0.5026, 0.3549], ["Ge", 0.4976, 0.2432, 0.3565], ["Ge", 0.7478, 0.9968, 0.3543], ["Ge", 0.4935, 0.741, 0.3514], ["Ge", 0.7511, 0.4981, 0.3559], ["Ge", 0.125, 0.125, 0.309], ["Ge", 0.375, 0.375, 0.309], ["Ge", 0.125, 0.625, 0.309], ["Ge", 0.375, 0.875, 0.309], ["Ge", 0.625, 0.125, 0.309], ["Ge", 0.875, 0.375, 0.309], ["Ge", 0.625, 0.625, 0.309], ["Ge", 0.875, 0.875, 0.309], ["Ge", 0.0, 0.0, 0.2649], ["Ge", 0.25, 0.25, 0.2649], ["Ge", 0.0, 0.5, 0.2649], ["Ge", 0.25, 0.75, 0.2649], ["Ge", 0.5, 0.0, 0.2649], ["Ge", 0.75, 0.25, 0.2649], ["Ge", 0.5, 0.5, 0.2649], ["Ge", 0.75, 0.75, 0.2649], ["Ge", 0.125, 0.375, 0.2207], ["Ge", 0.375, 0.125, 0.2207], ["Ge", 0.125, 0.875, 0.2207], ["Ge", 0.375, 0.625, 0.2207], ["Ge", 0.625, 0.375, 0.2207], ["Ge", 0.875, 0.125, 0.2207], ["Ge", 0.625, 0.875, 0.2207], ["Ge", 0.875, 0.625, 0.2207], ["Ge", 0.0, 0.25, 0.1766], ["Ge", 0.25, 0.0, 0.1766], ["Ge", 0.0, 0.75, 0.1766], ["Ge", 0.25, 0.5, 0.1766], ["Ge", 0.5, 0.25, 0.1766], ["Ge", 0.75, 0.0, 0.1766], ["Ge", 0.5, 0.75, 0.1766], ["Ge", 0.75, 0.5, 0.1766], ["Ge", 0.125, 0.125, 0.1324], ["Ge", 0.375, 0.375, 0.1324], ["Ge", 0.125, 0.625, 0.1324], ["Ge", 0.375, 0.875, 0.1324], ["Ge", 0.625, 0.125, 0.1324], ["Ge", 0.875, 0.375, 0.1324], ["Ge", 0.625, 0.625, 0.1324], ["Ge", 0.875, 0.875, 0.1324], ["Ge", 0.9986, 0.0018, 0.089], ["Ge", 0.2598, 0.2501, 0.086], ["Ge", 0.0052, 0.4975, 0.0873], ["Ge", 0.253, 0.7498, 0.0871], ["Ge", 0.5013, 0.0028, 0.0854], ["Ge", 0.7515, 0.2492, 0.0861], ["Ge", 0.5043, 0.498, 0.0886], ["Ge", 0.7518, 0.7492, 0.0895], ["Ge", 0.1451, 0.3882, 0.043], ["Ge", 0.391, 0.1362, 0.0372], ["Ge", 0.128, 0.8822, 0.0461], ["Ge", 0.3895, 0.6298, 0.045], ["Ge", 0.6323, 0.3805, 0.0425], ["Ge", 0.8844, 0.1299, 0.0425], ["Ge", 0.6369, 0.8784, 0.0446], ["Ge", 0.8776, 0.6253, 0.0465], ["Ge", 0.0375, 0.2417, 0.0038], ["Ge", 0.2314, 0.0258, 0.0023], ["Ge", 0.9879, 0.765, 0.0056], ["Ge", 0.2898, 0.4997, 0.9968], ["Ge", 0.5034, 0.2904, 0.9896], ["Ge", 0.7777, 0.9847, 0.9989], ["Ge", 0.5398, 0.7301, 0.0021], ["Ge", 0.746, 0.5175, 0.9989], ["Ga", 0.5707, 0.1659, 0.7096], ["O", 0.1445, 0.7247, 0.8887], ["O", 0.989, 0.7022, 0.5248], ["Ga", 0.5544, 0.7255, 0.5823], ["Ga", 0.3263, 0.0293, 0.6911], ["Ga", 0.191, 0.221, 0.7433], ["O", 0.1865, 0.0729, 0.7187], ["Ga", 0.8196, 0.7467, 0.6925], ["O", 0.2271, 0.7734, 0.6418], ["O", 0.3422, 0.2721, 0.8766], ["O", 0.1933, 0.8583, 0.4967], ["Ga", 0.5376, 0.5813, 0.742], ["O", 0.0472, 0.3064, 0.7482], ["Ga", 0.6681, 0.1877, 0.5322], ["O", 0.8969, 0.4591, 0.6406], ["O", 0.5067, 0.1074, 0.6109], ["O", 0.2755, 0.5953, 0.9547], ["O", 0.8189, 0.3349, 0.7175], ["Ga", 0.9913, 0.5931, 0.6368], ["Hf", 0.202, 0.8557, 0.8476], ["O", 0.0421, 0.8992, 0.5764], ["O", 0.9551, 0.9517, 0.4864], ["O", 0.4261, 0.3712, 0.6524], ["Ga", 0.6834, 0.4065, 0.909], ["Ga", 0.6775, 0.4643, 0.5785], ["O", 0.8805, 0.198, 0.6236], ["O", 0.7639, 0.9929, 0.7908], ["Ga", 0.1657, 0.9123, 0.6162], ["O", 0.6603, 0.1371, 0.8532], ["O", 0.1922, 0.6348, 0.471], ["O", 0.2746, 0.701, 0.5512], ["Ga", 0.4903, 0.5246, 0.647], ["O", 0.6371, 0.6206, 0.9824], ["Ga", 0.7586, 0.4545, 0.6828], ["O", 0.4977, 0.6394, 0.6894], ["O", 0.8926, 0.7299, 0.6412], ["O", 0.8104, 0.5972, 0.7156], ["O", 0.0258, 0.6745, 0.964], ["Hf", 0.4103, 0.3426, 0.5263], ["O", 0.6675, 0.6246, 0.5644], ["O", 0.5588, 0.9553, 0.7686], ["O", 0.2638, 0.0344, 0.6385], ["Ga", 0.1784, 0.3238, 0.5736], ["Ga", 0.2726, 0.6459, 0.6063], ["O", 0.1016, 0.5951, 0.5948], ["O", 0.0386, 0.4653, 0.4959], ["O", 0.297, 0.9449, 0.5692], ["O", 0.5055, 0.8025, 0.9562], ["Hf", 0.0278, 0.9712, 0.7124], ["Ga", 0.6334, 0.9896, 0.6084], ["Ga", 0.3468, 0.8402, 0.5293], ["O", 0.3928, 0.844, 0.4694], ["O", 0.7935, 0.8294, 0.5662], ["O", 0.7803, 0.9792, 0.6336], ["Ga", 0.6054, 0.4905, 0.8315], ["Ga", 0.6061, 0.0816, 0.8019], ["O", 0.7367, 0.4727, 0.7962], ["O", 0.4571, 0.1065, 0.8302], ["Ga", 0.233, 0.5881, 0.9011], ["O", 0.988, 0.3178, 0.9603], ["O", 0.1412, 0.3329, 0.6305], ["O", 0.0694, 0.576, 0.6877], ["O", 0.3, 0.9342, 0.794], ["O", 0.2861, 0.5549, 0.6553], ["O", 0.1972, 0.4541, 0.7966], ["Ga", 0.525, 0.8, 0.6794], ["Hf", 0.3228, 0.5872, 0.7975], ["O", 0.1369, 0.1372, 0.9822], ["Ga", 0.9012, 0.884, 0.6097], ["O", 0.5771, 0.2935, 0.9399], ["O", 0.2101, 0.7201, 0.8071], ["O", 0.6213, 0.4528, 0.7229], ["O", 0.8188, 0.3231, 0.8842], ["O", 0.1119, 0.133, 0.4623], ["O", 0.4692, 0.4736, 0.4919], ["O", 0.2367, 0.3586, 0.7154], ["Hf", 0.5035, 0.2032, 0.8824], ["O", 0.3214, 0.531, 0.8579], ["O", 0.1901, 0.0358, 0.8564], ["Ga", 0.0573, 0.1009, 0.8815], ["Ga", 0.7944, 0.127, 0.6636], ["Ga", 0.5327, 0.2729, 0.6237], ["O", 0.0162, 0.3166, 0.5632], ["Ga", 0.9197, 0.2062, 0.749], ["O", 0.8791, 0.8654, 0.7266], ["O", 0.6668, 0.7989, 0.7086], ["O", 0.1185, 0.8068, 0.7252], ["O", 0.2905, 0.2859, 0.4852], ["Ga", 0.3521, 0.0811, 0.592], ["O", 0.7571, 0.0192, 0.9458], ["O", 0.745, 0.3197, 0.5597], ["O", 0.4773, 0.0702, 0.9211], ["O", 0.0635, 0.2631, 0.8738], ["O", 0.8263, 0.2499, 0.7933], ["O", 0.5237, 0.219, 0.5137], ["O", 0.6686, 0.565, 0.8783], ["O", 0.8642, 0.7908, 0.896], ["Ga", 0.3041, 0.0852, 0.8169], ["Ga", 0.9967, 0.6992, 0.9095], ["O", 0.6049, 0.9889, 0.4794], ["O", 0.9224, 0.5687, 0.8859], ["O", 0.0046, 0.0656, 0.7705], ["O", 0.9971, 0.597, 0.7729], ["Hf", 0.1383, 0.5898, 0.5289], ["O", 0.52, 0.8327, 0.5417], ["O", 0.4507, 0.7087, 0.7708], ["O", 0.131, 0.4604, 0.8947], ["Ga", 0.198, 0.6851, 0.6911], ["O", 0.8859, 0.8709, 0.9828], ["Ga", 0.9707, 0.3217, 0.6223], ["O", 0.6811, 0.0491, 0.7016], ["O", 0.3563, 0.8414, 0.8741], ["O", 0.2465, 0.5963, 0.7381], ["Ga", 0.8793, 0.9379, 0.9217], ["O", 0.6549, 0.4879, 0.6376], ["O", 0.2727, 0.9412, 0.9595], ["O", 0.0243, 0.8543, 0.816], ["O", 0.6821, 0.0378, 0.5556], ["O", 0.6372, 0.6038, 0.4553], ["O", 0.7879, 0.7059, 0.8111], ["O", 0.6466, 0.2374, 0.6626], ["O", 0.9077, 0.0713, 0.856], ["O", 0.5623, 0.8454, 0.6255], ["O", 0.0298, 0.9855, 0.9192], ["O", 0.3098, 0.2264, 0.5715], ["Ga", 0.7092, 0.3426, 0.7608], ["Hf", 0.1076, 0.4755, 0.7414], ["Ga", 0.0712, 0.7446, 0.7758], ["Ga", 0.8063, 0.1999, 0.8468], ["O", 0.4143, 0.1523, 0.7059], ["Ga", 0.0423, 0.8575, 0.5206], ["O", 0.7535, 0.7742, 0.4925], ["O", 0.7871, 0.2168, 0.4928], ["O", 0.7895, 0.458, 0.95], ["Ga", 0.6719, 0.8985, 0.522], ["Ga", 0.8203, 0.6834, 0.5391], ["Hf", 0.2145, 0.3538, 0.8503], ["Ga", 0.9179, 0.978, 0.8073], ["Hf", 0.4107, 0.9149, 0.9255], ["O", 0.2497, 0.4503, 0.5493], ["O", 0.3813, 0.3835, 0.9784], ["Hf", 0.8898, 0.3644, 0.5221], ["O", 0.8404, 0.5175, 0.5425], ["O", 0.4019, 0.8841, 0.7053], ["O", 0.8811, 0.3763, 0.4546], ["Hf", 0.966, 0.3977, 0.908], ["O", 0.5279, 0.378, 0.5787], ["O", 0.4877, 0.5039, 0.7925], ["O", 0.5829, 0.362, 0.8645], ["O", 0.444, 0.629, 0.6055], ["Ga", 0.8305, 0.5943, 0.7739], ["Ga", 0.7145, 0.9323, 0.7403], ["O", 0.2387, 0.2216, 0.7982], ["Ga", 0.7949, 0.661, 0.865], ["O", 0.029, 0.9364, 0.6517], ["Ga", 0.4243, 0.8683, 0.7649], ["Ga", 0.2659, 0.3943, 0.6616], ["O", 0.6048, 0.2148, 0.7638], ["O", 0.9154, 0.1109, 0.7022]]}, "structure_after_r2scan": {"lattice_angstrom": [[11.361, 0.0, 0.0], [0.0, 11.361, 0.0], [0.0, 0.0, 32.167]], "sites_fractional": [["Ge", 0.0082, 0.0249, 0.4405], ["Ge", 0.22, 0.2273, 0.4402], ["Ge", 0.9909, 0.48, 0.4391], ["Ge", 0.2307, 0.7802, 0.4486], ["Ge", 0.4803, 0.959, 0.4419], ["Ge", 0.7603, 0.2663, 0.4376], ["Ge", 0.5009, 0.5239, 0.4416], ["Ge", 0.7145, 0.728, 0.4395], ["Ge", 0.1259, 0.3702, 0.3945], ["Ge", 0.3711, 0.1151, 0.4024], ["Ge", 0.1171, 0.8852, 0.3967], ["Ge", 0.3585, 0.6411, 0.4012], ["Ge", 0.6087, 0.3761, 0.3994], ["Ge", 0.8686, 0.1246, 0.3961], ["Ge", 0.6117, 0.8629, 0.3931], ["Ge", 0.8757, 0.6301, 0.4011], ["Ge", 0.996, 0.2482, 0.3518], ["Ge", 0.2509, 0.9998, 0.3533], ["Ge", 0.9988, 0.7502, 0.3541], ["Ge", 0.2524, 0.5034, 0.3541], ["Ge", 0.4948, 0.243, 0.355], ["Ge", 0.7445, 0.9957, 0.3534], ["Ge", 0.4896, 0.7386, 0.3508], ["Ge", 0.7483, 0.4987, 0.3556], ["Ge", 0.125, 0.125, 0.309], ["Ge", 0.375, 0.375, 0.309], ["Ge", 0.125, 0.625, 0.309], ["Ge", 0.375, 0.875, 0.309], ["Ge", 0.625, 0.125, 0.309], ["Ge", 0.875, 0.375, 0.309], ["Ge", 0.625, 0.625, 0.309], ["Ge", 0.875, 0.875, 0.309], ["Ge", 0.0, 0.0, 0.2649], ["Ge", 0.25, 0.25, 0.2649], ["Ge", 0.0, 0.5, 0.2649], ["Ge", 0.25, 0.75, 0.2649], ["Ge", 0.5, 0.0, 0.2649], ["Ge", 0.75, 0.25, 0.2649], ["Ge", 0.5, 0.5, 0.2649], ["Ge", 0.75, 0.75, 0.2649], ["Ge", 0.125, 0.375, 0.2207], ["Ge", 0.375, 0.125, 0.2207], ["Ge", 0.125, 0.875, 0.2207], ["Ge", 0.375, 0.625, 0.2207], ["Ge", 0.625, 0.375, 0.2207], ["Ge", 0.875, 0.125, 0.2207], ["Ge", 0.625, 0.875, 0.2207], ["Ge", 0.875, 0.625, 0.2207], ["Ge", 0.0, 0.25, 0.1766], ["Ge", 0.25, 0.0, 0.1766], ["Ge", 0.0, 0.75, 0.1766], ["Ge", 0.25, 0.5, 0.1766], ["Ge", 0.5, 0.25, 0.1766], ["Ge", 0.75, 0.0, 0.1766], ["Ge", 0.5, 0.75, 0.1766], ["Ge", 0.75, 0.5, 0.1766], ["Ge", 0.125, 0.125, 0.1324], ["Ge", 0.375, 0.375, 0.1324], ["Ge", 0.125, 0.625, 0.1324], ["Ge", 0.375, 0.875, 0.1324], ["Ge", 0.625, 0.125, 0.1324], ["Ge", 0.875, 0.375, 0.1324], ["Ge", 0.625, 0.625, 0.1324], ["Ge", 0.875, 0.875, 0.1324], ["Ge", 0.9984, 0.9998, 0.0893], ["Ge", 0.2567, 0.2526, 0.0858], ["Ge", 0.0021, 0.4984, 0.0877], ["Ge", 0.2523, 0.7504, 0.0881], ["Ge", 0.4995, 0.0042, 0.085], ["Ge", 0.7493, 0.2503, 0.0871], ["Ge", 0.5019, 0.5002, 0.0886], ["Ge", 0.748, 0.7519, 0.0897], ["Ge", 0.1376, 0.3876, 0.0421], ["Ge", 0.3837, 0.1352, 0.0361], ["Ge", 0.1256, 0.8774, 0.0457], ["Ge", 0.3862, 0.6327, 0.0447], ["Ge", 0.628, 0.3802, 0.0426], ["Ge", 0.8817, 0.1298, 0.044], ["Ge", 0.6336, 0.8789, 0.0429], ["Ge", 0.8699, 0.624, 0.0469], ["Ge", 0.028, 0.2404, 0.0038], ["Ge", 0.2204, 0.0264, 0.0024], ["Ge", 0.9838, 0.7589, 0.0061], ["Ge", 0.2829, 0.5017, 0.9983], ["Ge", 0.4933, 0.2929, 0.9907], ["Ge", 0.7818, 0.9851, 0.9998], ["Ge", 0.5317, 0.7347, 0.0004], ["Ge", 0.7344, 0.5215, 0.999], ["Ga", 0.5398, 0.1811, 0.7095], ["O", 0.1189, 0.7288, 0.8919], ["O", 0.9687, 0.7194, 0.5233], ["Ga", 0.5282, 0.7367, 0.5821], ["Ga", 0.2933, 0.0452, 0.6905], ["Ga", 0.1599, 0.2388, 0.7437], ["O", 0.1545, 0.091, 0.7183], ["Ga", 0.7893, 0.7635, 0.6922], ["O", 0.1942, 0.7885, 0.642], ["O", 0.3169, 0.2857, 0.8765], ["O", 0.1757, 0.8709, 0.4954], ["Ga", 0.5024, 0.5985, 0.7429], ["O", 0.0158, 0.3238, 0.7487], ["Ga", 0.6407, 0.2037, 0.5309], ["O", 0.8645, 0.4782, 0.6403], ["O", 0.474, 0.121, 0.6108], ["O", 0.2679, 0.598, 0.9562], ["O", 0.7857, 0.3532, 0.7173], ["Ga", 0.9626, 0.6098, 0.6368], ["Hf", 0.1601, 0.8733, 0.8542], ["O", 0.0146, 0.9142, 0.5758], ["O", 0.94, 0.9647, 0.4844], ["O", 0.3923, 0.3863, 0.6531], ["Ga", 0.661, 0.4142, 0.9091], ["Ga", 0.6392, 0.4761, 0.5799], ["O", 0.8426, 0.2199, 0.6224], ["O", 0.7307, 0.0059, 0.7908], ["Ga", 0.1333, 0.9272, 0.6166], ["O", 0.6326, 0.1489, 0.8529], ["O", 0.1756, 0.6474, 0.4711], ["O", 0.247, 0.7156, 0.5512], ["Ga", 0.4543, 0.5407, 0.6482], ["O", 0.626, 0.6222, 0.9809], ["Ga", 0.7251, 0.4735, 0.6832], ["O", 0.4649, 0.6561, 0.69], ["O", 0.8634, 0.7466, 0.6411], ["O", 0.7796, 0.6146, 0.7159], ["O", 0.0066, 0.6612, 0.9646], ["Hf", 0.3827, 0.3575, 0.5256], ["O", 0.6435, 0.6346, 0.5656], ["O", 0.5259, 0.9724, 0.7669], ["O", 0.2299, 0.0501, 0.6379], ["Ga", 0.1486, 0.3406, 0.5739], ["Ga", 0.2413, 0.6619, 0.6063], ["O", 0.0732, 0.61, 0.5946], ["O", 0.0216, 0.4746, 0.4938], ["O", 0.2704, 0.9579, 0.5687], ["O", 0.4915, 0.8068, 0.9546], ["Hf", 0.9963, 0.9887, 0.7123], ["Ga", 0.6011, 0.0051, 0.6073], ["Ga", 0.321, 0.8538, 0.5286], ["O", 0.3753, 0.8551, 0.468], ["O", 0.767, 0.8434, 0.5651], ["O", 0.7492, 0.9959, 0.6321], ["Ga", 0.5752, 0.5029, 0.8325], ["Ga", 0.5761, 0.0964, 0.8014], ["O", 0.7062, 0.4876, 0.7966], ["O", 0.4295, 0.1217, 0.8296], ["Ga", 0.21, 0.5946, 0.9045], ["O", 0.9675, 0.3112, 0.9606], ["O", 0.1089, 0.35, 0.6307], ["O", 0.0397, 0.5919, 0.688], ["O", 0.2672, 0.9504, 0.7924], ["O", 0.2566, 0.5712, 0.6556], ["O", 0.1674, 0.4716, 0.7975], ["Ga", 0.4932, 0.8157, 0.6786], ["Hf", 0.2898, 0.6083, 0.7996], ["O", 0.1188, 0.1296, 0.9807], ["Ga", 0.8713, 0.8996, 0.6092], ["O", 0.5614, 0.2987, 0.9397], ["O", 0.177, 0.7396, 0.8109], ["O", 0.5885, 0.4718, 0.7239], ["O", 0.7945, 0.332, 0.884], ["O", 0.1051, 0.1359, 0.4599], ["O", 0.4542, 0.483, 0.4914], ["O", 0.2051, 0.3763, 0.716], ["Hf", 0.4771, 0.2139, 0.8828], ["O", 0.292, 0.5421, 0.8588], ["O", 0.1716, 0.056, 0.856], ["Ga", 0.0334, 0.1125, 0.8772], ["Ga", 0.7632, 0.1428, 0.6626], ["Ga", 0.4963, 0.2856, 0.6249], ["O", 0.9861, 0.3364, 0.5634], ["Ga", 0.8873, 0.2249, 0.7475], ["O", 0.8461, 0.8843, 0.726], ["O", 0.6357, 0.8159, 0.7072], ["O", 0.0866, 0.8236, 0.7257], ["O", 0.2675, 0.301, 0.4839], ["Ga", 0.3198, 0.0953, 0.5914], ["O", 0.7643, 0.0241, 0.9467], ["O", 0.7143, 0.3445, 0.5567], ["O", 0.4543, 0.0785, 0.9209], ["O", 0.0383, 0.2746, 0.8733], ["O", 0.7933, 0.264, 0.7923], ["O", 0.4943, 0.2313, 0.5138], ["O", 0.643, 0.5728, 0.8796], ["O", 0.8409, 0.7855, 0.8994], ["Ga", 0.2777, 0.0991, 0.8149], ["Ga", 0.9725, 0.6906, 0.9108], ["O", 0.5864, 0.0007, 0.4782], ["O", 0.8982, 0.5681, 0.8836], ["O", 0.9691, 0.0821, 0.7694], ["O", 0.9669, 0.6149, 0.7733], ["Hf", 0.1131, 0.6038, 0.5274], ["O", 0.4952, 0.8431, 0.5411], ["O", 0.4184, 0.7267, 0.7713], ["O", 0.1069, 0.4673, 0.8987], ["Ga", 0.1669, 0.7022, 0.6919], ["O", 0.8935, 0.8746, 0.9822], ["Ga", 0.9377, 0.3404, 0.6217], ["O", 0.6531, 0.0669, 0.7017], ["O", 0.322, 0.8548, 0.8744], ["O", 0.2152, 0.6153, 0.7397], ["Ga", 0.8755, 0.9312, 0.9221], ["O", 0.6195, 0.5031, 0.6388], ["O", 0.2576, 0.9408, 0.959], ["O", 0.9924, 0.8724, 0.8157], ["O", 0.6511, 0.053, 0.5549], ["O", 0.6333, 0.6013, 0.453], ["O", 0.7598, 0.7186, 0.8128], ["O", 0.6134, 0.2533, 0.6626], ["O", 0.8823, 0.0884, 0.8547], ["O", 0.5328, 0.8597, 0.6248], ["O", 0.0235, 0.9641, 0.9035], ["O", 0.2782, 0.241, 0.5715], ["Ga", 0.676, 0.3592, 0.7608], ["Hf", 0.0771, 0.4928, 0.7427], ["Ga", 0.0435, 0.7622, 0.777], ["Ga", 0.7777, 0.2133, 0.8459], ["O", 0.3839, 0.1673, 0.7038], ["Ga", 0.0252, 0.8731, 0.5198], ["O", 0.7287, 0.7853, 0.4913], ["O", 0.7619, 0.2302, 0.4923], ["O", 0.775, 0.4618, 0.9494], ["Ga", 0.6467, 0.9112, 0.5216], ["Ga", 0.7982, 0.6994, 0.537], ["Hf", 0.1895, 0.3683, 0.8509], ["Ga", 0.885, 0.993, 0.8064], ["Hf", 0.3939, 0.9199, 0.9245], ["O", 0.2239, 0.4648, 0.5495], ["O", 0.3704, 0.3835, 0.9795], ["Hf", 0.8639, 0.3832, 0.5202], ["O", 0.8233, 0.5395, 0.5354], ["O", 0.3695, 0.8999, 0.7041], ["O", 0.8643, 0.3832, 0.4528], ["Hf", 0.9413, 0.4013, 0.9103], ["O", 0.4947, 0.3892, 0.5796], ["O", 0.4565, 0.524, 0.7943], ["O", 0.557, 0.3722, 0.8647], ["O", 0.4145, 0.6435, 0.6053], ["Ga", 0.8001, 0.6099, 0.7743], ["Ga", 0.6822, 0.9479, 0.7396], ["O", 0.2111, 0.2383, 0.798], ["Ga", 0.7707, 0.6652, 0.8656], ["O", 0.9956, 0.9529, 0.6515], ["Ga", 0.3903, 0.8853, 0.7642], ["Ga", 0.2324, 0.411, 0.6621], ["O", 0.5717, 0.2312, 0.7636], ["O", 0.8867, 0.1302, 0.7004]]}, "definitions": "The barrier for holes is the channel's valence edge less the insulator's, and that for electrons is the insulator's conduction edge less the channel's. By our own rule, the glass's valence edge passes over one filled level for every 20 anions, which in oxides usually puts it 0.2 to 0.7 eV under the highest, and with nitrogen can put it further. Its conduction edge passes over up to as many empty levels that are spread over fewer than ten atoms.", "run_times": ["r²SCAN and HSE06 on the channel's crystal in our DFT code (8 atoms): 44 s on 16 vCPUs (Intel Xeon).", "melt, quench and vibrations of the glass with PET-MAD, 6 runs (117 atoms): 2,492 to 3,789 s each on 4 vCPUs (AMD EPYC).", "r²SCAN relaxation of the glass in our DFT code, 6 runs (117 atoms): 137 to 521 s each on 16 vCPUs (AMD EPYC, Intel Xeon).", "levels of the glass in our DFT code, once with HSE06 and twice with dielectric-dependent PBE0, 6 runs (117 atoms): 489 to 868 s each on 16 vCPUs (AMD EPYC).", "melt and quench of the insulator on the channel with PET-MAD, 10 runs (247 atoms): 598 to 1,613 s each on 16 vCPUs (AMD EPYC, Intel Xeon).", "r²SCAN relaxation of the stack in our DFT code, 10 runs (247 atoms): 286 to 769 s each on 16 vCPUs (Intel Xeon)."]}